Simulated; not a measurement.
{"material": "amorphous SiO₂/largely crystalline HfO₂ with an oxide layer of 50% Be and 50% Cs", "family": "dipole layers between amorphous silica and largely crystalline hafnia", "design": {"dopant": "Cs", "codopant": "Be", "share": 50}, "added_cations_1e14_per_cm2": {"Be": 3.63, "Cs": 3.63}, "method": "Learned potentials made this structure. NEP89 quenched the two films, and PET-MAD relaxed them, and then, with every mass set to 25 u, melted the middle of the stack at 5000 K, held it at 3200 K for 4.5 ps, cooled it to 1400 K in 9 ps and then to 100 K, and relaxed it. r²SCAN at 500 eV (PAW, Γ point, dipole correction) then relaxed it for up to 12 steps, towards 0.12 eV/Å. Atoms tagged 0 stayed where the potentials put them, and those tagged 2 moved as one body. The undoped stacks' and crystalline oxides' values were calculated beforehand in the DFT code, with the same PAW files. A threshold shift is the vacuum step of a blank, which is the same stack with a layer of HfO₂, less this stack's.", "check_against_measurements": "This method missed its check: for six elements, differences between mean shifts were 0.32 V off, where 0.25 was allowed and predicting no change gives 0.44. That supports a large change's direction, and not its size. The other quantities are unchecked. No measured shift was compared for Be. No measured shift was compared for Cs.", "limits": "There is no silicon channel, gate metal or fixed charge, and the layer was put at the interface by hand. The potentials have no explicit long-range electrostatics. PET-MAD's energies favour large dipoles more than r²SCAN's do, so it probably exaggerates differences between layers. The slab's free faces can set its gap. The melt's height is fixed by an assumed volume for each oxide, which the added thickness mostly repeats.", "note": "This is one small glass. Its step scatters from glass to glass by 0.6 to 1.2 V, depending on the layer, so only the mean of many is a prediction. A state's shares are as the DFT code divides it among the atoms, and another division would give other shares.", "zero_of_the_shifts": "The blank only adds HfO₂ to HfO₂, which should shift nothing, yet its vacuum step lies 0.26 ± 0.05 V from that of the stack with no layer, for an unknown cause. So the zero of these shifts is unsure by about that much, and those from the blank were mostly more negative than the measured ones.", "threshold_shift_of_all_cells_V": {"mean": -1.373, "standard_error": 0.101, "cells": 124, "mean_from_the_stack_with_no_layer": -1.105}, "r2SCAN": {"vacuum_step_hafnia_less_silica_eV": -0.329, "slab_gap_eV": 4.324, "highest_filled_state_shares": {"Si": 0.04, "O": 0.92, "Hf": 0.0, "Be": 0.0, "Cs": 0.03}, "lowest_empty_state_shares": {"Si": 0.24, "O": 0.66, "Hf": 0.05, "Be": 0.03, "Cs": 0.02}, "threshold_shift_V": -1.512, "largest_force_left_eV_per_angstrom": 0.101, "dopants": {"Be": {"effective_coordination_number": 3.0, "oxygen_bond_angstrom": 1.573, "share_of_its_oxygens_on_Si": 0.42, "share_of_its_oxygens_on_Hf": 0.58}, "Cs": {"effective_coordination_number": 7.17, "oxygen_bond_angstrom": 3.142, "share_of_its_oxygens_on_Si": 0.67, "share_of_its_oxygens_on_Hf": 0.44}}, "Si_O_Si_bridges": 43, "oxygens_on_one_Si": 10, "O_O_bonds": 0}, "structure_from_the_learned_potentials": {"cell_angstrom": [10.5, 10.5, 29.0], "elements": "Si O O O O Si Si O O O Si O Si O O Si Si O Si Si O O O O O O O Si O O Si O O O O O O O Si O Si Si O O Si O Si O O O O Si O O O O Si O O O Si O O Si O O Si O O Si Si Si O O O O Hf O O Hf Hf O O O O O Hf O O O O O Hf O O O Hf O O O O O O Hf O O Hf Hf Hf O O O O O Hf O O Hf Hf Hf O O Hf O O Hf O O O O Hf Hf O O Hf O Hf O Hf Hf O Hf Hf O O O O Be Cs O Cs Cs Be Be Be O O Cs", "tags": "11111010010010001101010101001101001111001001101010010010000111100101101111211121121112111212112221221111212212122111111222222121212211222212222211111111111111", "positions_angstrom": [[8.558, 2.776, 16.12], [7.576, 8.813, 12.151], [4.503, 7.772, 12.056], [2.014, 10.095, 14.513], [9.483, 2.952, 14.763], [1.683, 9.349, 6.051], [9.067, 7.151, 9.649], [3.358, 4.165, 8.646], [4.925, 0.256, 5.808], [8.411, 8.648, 9.743], [9.61, 0.079, 6.235], [5.833, 0.377, 8.275], [3.928, 1.753, 11.407], [0.012, 7.313, 8.927], [5.95, 8.423, 5.479], [5.747, 9.278, 8.545], [8.201, 1.934, 10.149], [1.355, 1.981, 14.785], [7.364, 8.308, 6.323], [6.345, 3.815, 11.88], [2.105, 6.207, 7.894], [1.03, 4.197, 13.253], [8.967, 1.576, 6.057], [10.027, 9.43, 11.644], [4.511, 8.769, 7.6], [5.796, 9.066, 10.17], [7.072, 8.589, 7.906], [4.584, 9.181, 6.005], [0.906, 0.886, 12.474], [4.107, 0.184, 11.851], [1.116, 0.447, 8.356], [5.282, 2.559, 11.723], [8.209, 4.13, 6.747], [3.106, 8.949, 5.328], [9.406, 8.024, 13.857], [3.251, 5.437, 12.429], [9.689, 1.533, 10.668], [7.404, 0.539, 10.569], [8.014, 2.541, 6.979], [8.266, 6.064, 8.647], [9.154, 8.227, 12.304], [0.682, 6.831, 7.522], [0.907, 7.991, 6.444], [9.883, 0.022, 14.56], [7.369, 9.439, 10.676], [1.533, 2.036, 8.341], [0.803, 0.547, 14.065], [8.243, 2.182, 8.551], [1.709, 4.851, 10.484], [2.145, 10.183, 7.362], [6.48, 2.259, 6.571], [0.176, 0.332, 11.162], [10.131, 0.107, 7.792], [10.202, 5.732, 6.866], [7.55, 3.232, 10.861], [7.892, 6.78, 6.154], [8.597, 5.654, 7.098], [3.987, 2.076, 7.381], [8.492, 9.428, 5.915], [9.25, 6.904, 11.279], [2.125, 4.29, 12.007], [3.724, 6.457, 9.97], [6.737, 3.984, 13.377], [5.31, 1.259, 7.012], [0.48, 10.253, 5.357], [3.615, 1.748, 9.835], [3.064, 2.584, 8.579], [1.16, 10.478, 9.912], [5.641, 5.258, 11.342], [2.675, 5.5, 9.214], [4.354, 6.265, 11.481], [0.549, 3.437, 14.687], [2.432, 8.166, 18.001], [5.685, 2.909, 17.92], [2.315, 9.286, 21.859], [0.871, 4.336, 15.971], [7.514, 9.474, 17.896], [4.749, 1.634, 15.72], [9.314, 9.286, 21.857], [4.033, 9.285, 18.265], [2.286, 6.882, 19.482], [4.066, 8.96, 23.671], [4.061, 5.414, 20.051], [2.394, 5.442, 18.035], [0.671, 0.131, 20.016], [2.311, 1.313, 21.657], [0.671, 4.14, 18.084], [7.855, 7.898, 19.213], [4.06, 2.678, 19.903], [5.814, 4.034, 21.857], [9.508, 2.67, 17.505], [9.315, 4.038, 21.861], [5.858, 6.897, 19.512], [5.885, 0.354, 17.874], [4.064, 1.267, 23.612], [0.563, 6.519, 23.622], [4.066, 10.399, 22.141], [9.326, 5.274, 18.118], [7.565, 6.518, 23.617], [2.316, 4.038, 21.856], [8.184, 9.008, 16.116], [7.491, 0.182, 19.97], [4.103, 0.144, 19.953], [5.84, 1.507, 19.568], [0.567, 3.708, 23.67], [7.506, 5.468, 20.025], [5.814, 7.814, 23.247], [0.564, 10.401, 22.142], [7.425, 4.26, 18.28], [7.563, 3.708, 23.672], [0.639, 5.413, 19.954], [0.564, 8.962, 23.67], [9.312, 1.314, 21.66], [2.616, 0.395, 17.834], [4.031, 4.139, 18.524], [0.32, 7.986, 19.432], [2.435, 2.965, 17.95], [9.334, 1.435, 19.45], [9.36, 6.615, 19.603], [9.314, 7.814, 23.248], [9.316, 6.565, 21.663], [4.066, 6.518, 23.619], [5.814, 2.562, 23.247], [5.812, 1.313, 21.661], [0.564, 1.268, 23.614], [2.336, 1.531, 19.493], [7.563, 8.959, 23.672], [4.091, 9.406, 16.201], [5.812, 6.561, 21.664], [5.799, 8.258, 17.987], [9.314, 2.563, 23.246], [2.314, 7.815, 23.251], [7.492, 1.574, 16.248], [7.66, 2.678, 19.541], [0.565, 5.153, 22.148], [5.815, 9.284, 21.855], [4.065, 5.152, 22.146], [7.565, 1.267, 23.618], [3.163, 0.525, 15.908], [7.565, 5.15, 22.145], [2.313, 6.565, 21.666], [2.315, 2.563, 23.243], [7.566, 10.401, 22.144], [4.064, 3.709, 23.671], [2.79, 2.798, 12.015], [0.511, 2.645, 19.551], [9.444, 10.222, 18.336], [4.484, 9.224, 11.592], [6.742, 0.769, 13.71], [4.104, 7.889, 19.852], [1.88, 7.273, 15.274], [4.363, 4.204, 14.945], [0.09, 9.483, 19.127], [5.951, 1.63, 16.76], [9.168, 9.216, 14.959], [5.732, 5.447, 18.068], [7.693, 4.141, 16.308], [7.024, 6.585, 14.845]]}, "structure_after_r2SCAN": {"cell_angstrom": [10.5, 10.5, 29.0], "elements": "Si O O O O Si Si O O O Si O Si O O Si Si O Si Si O O O O O O O Si O O Si O O O O O O O Si O Si Si O O Si O Si O O O O Si O O O O Si O O O Si O O Si O O Si O O Si Si Si O O O O Hf O O Hf Hf O O O O O Hf O O O O O Hf O O O Hf O O O O O O Hf O O Hf Hf Hf O O O O O Hf O O Hf Hf Hf O O Hf O O Hf O O O O Hf Hf O O Hf O Hf O Hf Hf O Hf Hf O O O O Be Cs O Cs Cs Be Be Be O O Cs", "tags": "11111010010010001101010101001101001111001001101010010010000111100101101111211121121112111212112221221111212212122111111222222121212211222212222211111111111111", "positions_angstrom": [[9.19, 2.759, 16.118], [7.663, 8.872, 12.144], [4.634, 7.811, 11.97], [2.695, 10.16, 14.293], [10.018, 2.863, 14.71], [1.683, 9.349, 6.051], [9.069, 7.154, 9.642], [3.358, 4.165, 8.646], [4.925, 0.256, 5.808], [8.456, 8.668, 9.717], [9.61, 0.079, 6.235], [5.833, 0.377, 8.275], [4.14, 1.81, 11.347], [0.012, 7.313, 8.927], [5.95, 8.423, 5.479], [5.747, 9.278, 8.545], [8.332, 1.967, 10.145], [1.907, 2.0, 14.642], [7.364, 8.308, 6.323], [6.507, 3.952, 11.744], [2.105, 6.207, 7.894], [1.314, 4.257, 13.231], [8.967, 1.576, 6.057], [10.08, 9.492, 11.63], [4.511, 8.769, 7.6], [5.875, 9.112, 10.166], [7.072, 8.589, 7.906], [4.584, 9.181, 6.005], [1.193, 0.859, 12.387], [4.373, 0.27, 11.822], [1.116, 0.447, 8.356], [5.49, 2.667, 11.51], [8.209, 4.13, 6.747], [3.106, 8.949, 5.328], [9.605, 8.032, 13.784], [3.506, 5.451, 12.348], [9.825, 1.557, 10.67], [7.516, 0.58, 10.543], [8.014, 2.541, 6.979], [8.266, 6.064, 8.647], [9.236, 8.256, 12.269], [0.682, 6.831, 7.522], [0.907, 7.991, 6.444], [10.564, -0.099, 14.598], [7.451, 9.485, 10.662], [1.533, 2.036, 8.341], [1.386, 0.537, 13.983], [8.243, 2.182, 8.551], [1.786, 4.875, 10.511], [2.145, 10.183, 7.362], [6.48, 2.259, 6.571], [0.315, 0.343, 11.158], [10.131, 0.107, 7.792], [10.202, 5.732, 6.866], [7.788, 3.311, 10.854], [7.892, 6.78, 6.154], [8.597, 5.654, 7.098], [3.987, 2.076, 7.381], [8.492, 9.428, 5.915], [9.278, 6.926, 11.26], [2.359, 4.327, 11.98], [3.769, 6.475, 9.896], [6.834, 4.182, 13.25], [5.31, 1.259, 7.012], [0.48, 10.253, 5.357], [3.633, 1.743, 9.822], [3.064, 2.584, 8.579], [1.222, 10.429, 9.876], [5.829, 5.361, 11.108], [2.675, 5.5, 9.214], [4.516, 6.321, 11.358], [1.048, 3.417, 14.637], [3.113, 8.271, 17.907], [6.369, 2.967, 17.816], [3.051, 9.388, 21.75], [1.445, 4.31, 15.903], [8.192, 9.569, 17.867], [5.437, 1.662, 15.587], [10.05, 9.388, 21.748], [4.748, 9.353, 18.168], [2.994, 6.966, 19.371], [4.801, 9.062, 23.563], [4.785, 5.513, 19.938], [3.097, 5.523, 17.915], [1.421, 0.204, 19.89], [3.047, 1.416, 21.548], [1.376, 4.205, 18.02], [8.55, 7.98, 19.161], [4.774, 2.769, 19.816], [6.55, 4.136, 21.748], [10.192, 2.689, 17.45], [10.051, 4.14, 21.752], [6.566, 6.969, 19.419], [6.508, 0.403, 17.801], [4.8, 1.369, 23.503], [1.299, 6.621, 23.513], [4.802, 10.501, 22.032], [10.028, 5.335, 18.023], [8.3, 6.62, 23.508], [3.051, 4.14, 21.747], [8.797, 9.006, 16.118], [8.199, 0.268, 19.849], [4.8, 0.232, 19.853], [6.534, 1.591, 19.469], [1.303, 3.81, 23.562], [8.228, 5.549, 19.922], [6.55, 7.916, 23.138], [1.299, 10.503, 22.033], [8.128, 4.33, 18.204], [8.299, 3.81, 23.564], [1.358, 5.498, 19.847], [1.299, 9.064, 23.562], [10.048, 1.416, 21.552], [3.386, 0.489, 17.67], [4.74, 4.216, 18.437], [1.021, 8.062, 19.321], [3.141, 3.049, 17.871], [10.056, 1.505, 19.349], [10.071, 6.7, 19.5], [10.05, 7.916, 23.139], [10.051, 6.667, 21.554], [4.802, 6.62, 23.51], [6.55, 2.664, 23.138], [6.548, 1.415, 21.552], [1.3, 1.37, 23.505], [3.064, 1.592, 19.371], [8.298, 9.061, 23.563], [4.803, 9.374, 16.063], [6.548, 6.663, 21.555], [6.508, 8.315, 17.895], [10.05, 2.665, 23.138], [3.049, 7.917, 23.142], [8.15, 1.547, 16.262], [8.364, 2.753, 19.45], [1.301, 5.255, 22.039], [6.551, 9.386, 21.746], [4.801, 5.254, 22.037], [8.301, 1.369, 23.509], [3.899, 0.476, 15.732], [8.301, 5.252, 22.037], [3.049, 6.667, 21.558], [3.05, 2.665, 23.134], [8.302, 10.503, 22.035], [4.8, 3.811, 23.562], [3.03, 2.847, 12.004], [1.228, 2.718, 19.462], [10.159, 10.284, 18.25], [4.665, 9.288, 11.586], [7.525, 1.181, 13.56], [4.813, 7.979, 19.745], [2.198, 7.376, 15.252], [4.605, 4.237, 14.95], [0.822, 9.56, 19.01], [6.591, 1.66, 16.685], [9.672, 9.192, 14.899], [6.445, 5.518, 17.972], [8.372, 4.154, 16.236], [7.223, 6.757, 15.058]]}, "run_times": ["melt and quench of 2 cells with the learned potential PET-MAD, 64 runs (158 atoms): 2,095 to 4,221 s each on 4 vCPUs (AMD EPYC, Intel Xeon).", "r²SCAN relaxation, 125 runs (158 atoms): 93 to 1,151 s each on 16 vCPUs (AMD EPYC, Intel Xeon).", "HSE06 single point, 4 runs (158 atoms): 336 to 896 s each on 16 vCPUs (AMD EPYC, Intel Xeon)."]}